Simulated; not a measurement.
{"property": "hyperfine couplings of a paramagnetic defect, as ESR and ENDOR would see them", "host": "β-Ga₂O₃", "formula": "Ga2O3", "defect": "F on a site of O next to Fe on a site of Ga", "symbol": "F_O–Fe_Ga", "charge": 0, "spin_S": "2", "lies_on": "site 1 of O's 3 kinds (3 Ga at a mean 1.91 Å in the crystal) and site 2 of Ga's 2 kinds (6 O at a mean 2.00 Å in the crystal)", "method": "Every coupling is calculated by DFT, and not measured, in the plane-wave PAW program VASP 6.6.1 (a patched build), with the tensors as in Szász, Hornos, Marsman and Gali (Phys. Rev. B 88, 075202). Each is under its method's name: the screened hybrid HSE06; DD-PBE0, an unscreened hybrid with a share of 1/ε∞ = 0.265 of exact exchange (with ε∞ from r²SCAN in our DFT code); the meta-GGA r²SCAN; or the GGA PBEsol. With less exact exchange a trapped carrier tends to spread further. The cell has 170 sites, on r²SCAN's lattice from our DFT code, with one mean-value k-point, a cutoff of 405 eV and the PAW files F, Fe_pv, Ga_d_GW and O. The starting structure and the spin came from an earlier search over sites, shapes and spins, in r²SCAN and HSE06 in our DFT code. HSE06 relaxed it at that spin, aiming at forces under 0.05 eV/Å. Each method was then made self-consistent at that one structure and spin, from HSE06's orbitals. To show the one k-point's error, which is probably smaller in the hybrids, PBEsol was also run on a 2×2×2 Monkhorst–Pack mesh. The contact term includes VASP's perturbative term for the core's polarisation at F, Fe and O, which VASP finds with a GGA's potential in every method. It leaves out the frozen core's polarisation at Ga. No zero-field splitting is given, since this method can't give one for spins on heavier atoms or on separate anions. The calculation is scalar-relativistic, with no spin–orbit coupling, and so has no g shift and no orbital term. It has no vibrations either. Nuclear spins, moments and abundances are from EasySpin's table, after Stone (IAEA INDC(NDS)-0658 and 0650).", "lab_check": "For transition-metal guests' own nuclei, the method missed its check against 28 measured couplings: HSE06's median error in a coupling's size was 39%, with 8 within 30%. DD-PBE0's was 39%, r²SCAN's 51% and PBEsol's 48%. Even the 16 d³ and d⁵ ions of V to Fe, which have little orbital moment, were all too small in size in HSE06, by 30 to 57%. The 5 d⁷ and d⁸ ions of Co, Ni and Cu, whose orbital term is left out, were all too large, by 15 to 216%. For nuclei other than transition-metal guests' own, the method passed its check against 73 measured couplings of 45 centres: HSE06's median error in a coupling's size was 7%, with 65 within 30%. DD-PBE0's was 7%, r²SCAN's 10% and PBEsol's 19%. HSE06's median error in 16 measured quadrupole couplings' sizes was 8%, and 58 of 71 centres had the point group of their source's model. Signs weren't checked, and many of the measured values were read from abstracts or from others' tables. Another 8 measured centres have no finished calculation.", "known_error": "In tests in HSE06 on a few centres, the largest coupling of the atom with the most spin changed by up to 7% in a cell twice as large (5 centres, in SiC, AlN, Si₃N₄ and HfO₂), by up to 3% with a higher cutoff and finer grids (9 centres), and by under 1% when relaxed further (10). In the first two of those tests, weaker couplings changed by up to 11% and 6%. All of those were at the Γ point. For five more centres in smaller cells of InGaZnO₄, In₂O₃ and ZnO, three of them at a mean-value point, the higher cutoff and finer grids changed none by over 4%. In narrower gaps the spin reaches further, and the errors are larger: for Se⁺ in Si, in PBEsol, 512 sites on a mesh changed the nearest Si's coupling by about 20%, and a weaker one by over a factor of two. Each PAW file was tested on a few small radicals or free ions, against all-electron X2C in PySCF in the same functional, with the coupling's operator by our own code. Each isotope below has VASP's error in a for the worst test with s-like spin, and for the worst with pure p or d spin, whose a comes from polarisation alone, where there was such a test. Those errors are percentages of the all-electron HSE06 value, and a positive one lies on the side away from zero. With p or d spin, much of r²SCAN's and PBEsol's difference from HSE06 in a is this error in the core's treatment, so b and the atoms' spins compare the functionals more fairly. The field gradients weren't tested in that way. Quadrupole couplings of B, Zn, Ga, Ge and In may be somewhat off. Searching 61 defects again, with three times the random moves, found a lower state at 7 of their 183 stable charges (4%).", "definitions": "Couplings are for H = S·A·I, with the state's whole spin S, and include the sign of the isotope's magnetic moment. The isotropic part a is the contact term. The axial part b is half of the dipolar principal value of largest size, so an axial tensor has a + 2b along its axis and a − b across it. At g = 2, 28.0 MHz splits a line by 1 mT. Vzz is the electric field gradient's principal value of largest size, and η is |Vxx − Vyy|/|Vzz|. In the methods other than HSE06, b and Vzz are from the principal values whose axes lie nearest to HSE06's. An atom's spin is the net spin, in electrons, of all the space that is nearer to it than to any other atom, so a vacancy's is shared among its neighbours. The parts by angular momentum are those within its PAW sphere, which misses much of a diffuse orbital and can take in some of a neighbour's. Places are in Å from the defect's middle. They and the axes are in the Cartesian frame of the primitive cell below. A small v is a vacancy.", "notes": ["In PBEsol on the mesh a level is partly filled, or a filled one lies above an empty one, so there the state isn't a gapped ground state at this spin.", "Spin lies in the d shell of Fe. Except in high-spin d⁵ and octahedral d³, the missing orbital term can change its couplings by up to a factor of three, or even their sign."], "structure_in_HSE06": {"in_words": "One F lies on a 3-fold site of O, with 2 Ga at 1.90 to 2.13 Å and 1 Fe at 2.26 Å. One Fe lies on a 6-fold site of Ga, with 5 O at 1.98 to 2.19 Å and 1 F at 2.26 Å. Those two atoms are 2.26 Å apart.", "atoms_as_element_x_y_z_spin": ["F 0.21 0.87 -0.69 0.03", "Fe -0.21 -0.87 0.69 3.70", "Ga -0.36 0.72 -2.49 0.00", "O -2.14 -0.79 0.26 0.06", "O 0.23 -2.44 -0.56 0.05", "O 1.75 -0.78 1.35 0.05", "Ga -0.23 2.35 0.77 0.00", "O -0.33 -2.46 2.10 0.04", "O -0.34 0.85 2.04 0.03"]}, "spin_on_all_atoms_by_element": {"HSE06": {"F": 0.03, "Fe": 3.7, "Ga": 0.02, "O": 0.25}, "DD-PBE0": {"F": 0.03, "Fe": 3.71, "Ga": 0.02, "O": 0.25}, "r²SCAN": {"F": 0.03, "Fe": 3.65, "Ga": 0.02, "O": 0.3}, "PBEsol": {"F": 0.04, "Fe": 3.64, "Ga": -0.01, "O": 0.34}, "PBEsol on the mesh": {"F": 0.04, "Fe": 3.67, "Ga": -0.03, "O": 0.33}}, "isotopes": {"¹⁹F": {"I": "1/2", "γ/2π_MHz/T": 40.078, "natural_abundance_percent": 100.0, "tests_on_radicals": {"with s-like spin": {"all_electron_a_in_HSE06_MHz": 999, "VASP's_error_percent": {"HSE06": -1, "r²SCAN": 7, "PBEsol": 0}}, "with pure p spin": {"all_electron_a_in_HSE06_MHz": 153, "VASP's_error_percent": {"HSE06": 32, "r²SCAN": 205, "PBEsol": 59}}, "VASP's_error_in_b_in_HSE06_percent": 1}}, "⁵⁷Fe": {"I": "1/2", "γ/2π_MHz/T": 1.379, "natural_abundance_percent": 2.119, "tests_on_radicals": {"with pure d spin": {"all_electron_a_in_HSE06_MHz": -40.0, "VASP's_error_percent": {"HSE06": -3, "r²SCAN": 23, "PBEsol": 2}}}}, "¹⁷O": {"I": "5/2", "γ/2π_MHz/T": -5.774, "Q_barn": -0.0256, "natural_abundance_percent": 0.038, "tests_on_radicals": {"with s-like spin": {"all_electron_a_in_HSE06_MHz": -275, "VASP's_error_percent": {"HSE06": 3, "r²SCAN": 15, "PBEsol": 6}}, "with pure p spin": {"all_electron_a_in_HSE06_MHz": -58.8, "VASP's_error_percent": {"HSE06": 5, "r²SCAN": 69, "PBEsol": 19}}, "VASP's_error_in_b_in_HSE06_percent": 2}}, "⁶⁹Ga": {"I": "3/2", "γ/2π_MHz/T": 10.248, "Q_barn": 0.171, "natural_abundance_percent": 60.108, "tests_on_radicals": {"with s-like spin": {"all_electron_a_in_HSE06_MHz": 1783, "VASP's_error_percent": {"HSE06": -1, "r²SCAN": -3, "PBEsol": 0}}, "with pure p spin": {"all_electron_a_in_HSE06_MHz": -310, "VASP's_error_percent": {"HSE06": 22, "r²SCAN": 31, "PBEsol": 5}}, "VASP's_error_in_b_in_HSE06_percent": -2}}}, "about_the_shells": "No symmetry was imposed on the runs. The approximate point group has those of the crystal's operations that keep the nearby atoms within 0.07 Å (0.2 Å in a flexible network, if its bonds match), and the main spins and their couplings within 15%, in HSE06 or on a mesh if one was run. Spins and tensors are averaged over it, since the supercell and its k-point often have less symmetry than the defect. Where they split like nuclei by more than that, the group found is too low. A shell is the nuclei of one element that lie about as far from the defect's middle and whose principal values match within about 5% of the largest, by symmetry or by chance. Its values are their mean, and its place, neighbours and axis are those of one of them. Only the defect's own atoms, those with the most spin and the most strongly coupled are given, and none that lies nearly as close to the defect's image in the next cell. The values are for one frozen structure, whose spin can be gathered on fewer atoms than ESR finds. A real centre that hops or tunnels between like distortions shows their average, and one on another of the host's sites may differ.", "approximate_point_group": "C1", "shells": [{"nucleus": "¹⁹F", "count": 1, "role": "the defect's own", "place_Å": "0.21 0.87 -0.69", "from_the_nearest_atom_with_the_most_spin_Å": 2.26, "neighbours": "2 Ga at 1.90 to 2.13 Å and 1 Fe at 2.26 Å", "spin_on_each_atom": {"HSE06": 0.028, "DD-PBE0": 0.028, "r²SCAN": 0.03, "PBEsol": 0.036, "PBEsol on the mesh": 0.037}, "spin_in_its_sphere_in_HSE06": {"s": 0.002, "p": 0.014}, "isotropic_a_MHz": {"HSE06": 61.4, "DD-PBE0": 61.1, "r²SCAN": 70.4, "PBEsol": 67.8, "PBEsol on the mesh": 64.6}, "core's_part_of_a_in_HSE06_MHz": -5.13, "axial_b_MHz": {"HSE06": 12.6, "DD-PBE0": 12.6, "r²SCAN": 13.3, "PBEsol": 14.3, "PBEsol on the mesh": 14.5}, "principal_values_in_HSE06_MHz": [86.7, 50.9, 46.6], "axis_of_b_in_HSE06": "0.22 0.80 -0.56"}, {"nucleus": "⁵⁷Fe", "count": 1, "role": "the defect's own and the one with the most spin in HSE06", "place_Å": "-0.21 -0.87 0.69", "neighbours": "5 O at 1.98 to 2.19 Å and 1 F at 2.26 Å", "spin_on_each_atom": {"HSE06": 3.7, "DD-PBE0": 3.705, "r²SCAN": 3.655, "PBEsol": 3.636, "PBEsol on the mesh": 3.665}, "spin_in_its_sphere_in_HSE06": {"s": 0.019, "p": 0.018, "d": 3.633}, "isotropic_a_MHz": {"HSE06": -19.5, "DD-PBE0": -19.7, "r²SCAN": -16.1, "PBEsol": -16.4, "PBEsol on the mesh": -16.4}, "core's_part_of_a_in_HSE06_MHz": -31.2, "axial_b_MHz": {"HSE06": 5.9, "DD-PBE0": 5.91, "r²SCAN": 5.4, "PBEsol": 4.84, "PBEsol on the mesh": 4.61}, "principal_values_in_HSE06_MHz": [-27.0, -23.8, -7.67], "axis_of_b_in_HSE06": "0.98 0.02 0.22"}, {"nucleus": "¹⁷O", "count": 1, "place_Å": "-0.33 -2.46 2.10", "from_the_nearest_atom_with_the_most_spin_Å": 2.13, "neighbours": "3 Ga at 1.84 to 2.03 Å and 1 Fe at 2.13 Å", "spin_on_each_atom": {"HSE06": 0.042, "DD-PBE0": 0.041, "r²SCAN": 0.048, "PBEsol": 0.064, "PBEsol on the mesh": 0.066}, "spin_in_its_sphere_in_HSE06": {"s": 0.005, "p": 0.029}, "isotropic_a_MHz": {"HSE06": -10.8, "DD-PBE0": -10.8, "r²SCAN": -12.3, "PBEsol": -11.4, "PBEsol on the mesh": -11.1}, "core's_part_of_a_in_HSE06_MHz": 1.16, "axial_b_MHz": {"HSE06": -2.15, "DD-PBE0": -2.14, "r²SCAN": -2.35, "PBEsol": -2.71, "PBEsol on the mesh": -2.81}, "principal_values_in_HSE06_MHz": [-15.1, -9.05, -8.31], "axis_of_b_in_HSE06": "0.00 0.77 -0.64", "quadrupole_coupling_eQVzz/h_MHz": {"HSE06": 3.16, "DD-PBE0": 3.17, "r²SCAN": 3.01, "PBEsol": 2.72, "PBEsol on the mesh": 2.64}, "η_in_HSE06": 0.97}, {"nucleus": "¹⁷O", "count": 1, "place_Å": "0.23 -2.44 -0.56", "from_the_nearest_atom_with_the_most_spin_Å": 2.06, "neighbours": "2 Ga at 1.80 to 1.90 Å and 1 Fe at 2.06 Å", "spin_on_each_atom": {"HSE06": 0.047, "DD-PBE0": 0.046, "r²SCAN": 0.055, "PBEsol": 0.075, "PBEsol on the mesh": 0.08}, "spin_in_its_sphere_in_HSE06": {"s": 0.005, "p": 0.032}, "isotropic_a_MHz": {"HSE06": -11.4, "DD-PBE0": -11.3, "r²SCAN": -12.9, "PBEsol": -12.0, "PBEsol on the mesh": -11.9}, "core's_part_of_a_in_HSE06_MHz": 1.28, "axial_b_MHz": {"HSE06": -1.77, "DD-PBE0": -1.76, "r²SCAN": -1.88, "PBEsol": -2.04, "PBEsol on the mesh": -2.09}, "principal_values_in_HSE06_MHz": [-14.9, -10.6, -8.59], "axis_of_b_in_HSE06": "-0.31 0.77 0.55", "quadrupole_coupling_eQVzz/h_MHz": {"HSE06": -4.48, "DD-PBE0": -4.47, "r²SCAN": -4.26, "PBEsol": -4.1, "PBEsol on the mesh": -4.08}, "η_in_HSE06": 0.8}, {"nucleus": "¹⁷O", "count": 1, "place_Å": "-2.14 -0.79 0.26", "from_the_nearest_atom_with_the_most_spin_Å": 1.98, "neighbours": "2 Ga at 1.81 to 1.82 Å and 1 Fe at 1.98 Å", "spin_on_each_atom": {"HSE06": 0.062, "DD-PBE0": 0.061, "r²SCAN": 0.075, "PBEsol": 0.095, "PBEsol on the mesh": 0.097}, "spin_in_its_sphere_in_HSE06": {"s": 0.005, "p": 0.032}, "isotropic_a_MHz": {"HSE06": -12.2, "DD-PBE0": -12.2, "r²SCAN": -15.4, "PBEsol": -14.1, "PBEsol on the mesh": -13.8}, "core's_part_of_a_in_HSE06_MHz": 1.32, "axial_b_MHz": {"HSE06": -1.07, "DD-PBE0": -1.07, "r²SCAN": -1.11, "PBEsol": -1.01, "PBEsol on the mesh": -1.04}, "principal_values_in_HSE06_MHz": [-14.4, -12.0, -10.4], "axis_of_b_in_HSE06": "0.96 -0.05 0.26", "quadrupole_coupling_eQVzz/h_MHz": {"HSE06": 5.93, "DD-PBE0": 5.92, "r²SCAN": 5.78, "PBEsol": 5.72, "PBEsol on the mesh": 5.71}, "η_in_HSE06": 0.39}, {"nucleus": "¹⁷O", "count": 2, "place_Å": "-0.34 0.85 2.04", "from_the_nearest_atom_with_the_most_spin_Å": 2.19, "neighbours": "3 Ga at 1.86 to 2.01 Å and 1 Fe at 2.19 Å", "spin_on_each_atom": {"HSE06": 0.042, "DD-PBE0": 0.041, "r²SCAN": 0.048, "PBEsol": 0.059, "PBEsol on the mesh": 0.06}, "spin_in_its_sphere_in_HSE06": {"s": 0.004, "p": 0.025}, "isotropic_a_MHz": {"HSE06": -9.23, "DD-PBE0": -9.21, "r²SCAN": -10.8, "PBEsol": -9.55, "PBEsol on the mesh": -9.13}, "core's_part_of_a_in_HSE06_MHz": 1.0, "axial_b_MHz": {"HSE06": -1.73, "DD-PBE0": -1.73, "r²SCAN": -1.91, "PBEsol": -2.06, "PBEsol on the mesh": -2.13}, "principal_values_in_HSE06_MHz": [-12.7, -7.69, -7.3], "axis_of_b_in_HSE06": "0.00 0.82 0.58", "quadrupole_coupling_eQVzz/h_MHz": {"HSE06": -3.12, "DD-PBE0": -3.12, "r²SCAN": -3.0, "PBEsol": -2.92, "PBEsol on the mesh": -2.87}, "η_in_HSE06": 0.91}, {"nucleus": "⁶⁹Ga", "count": 1, "place_Å": "-3.11 0.72 0.01", "from_the_nearest_atom_with_the_most_spin_Å": 3.37, "neighbours": "4 O at 1.81 to 1.86 Å", "spin_on_each_atom": {"HSE06": 0.005, "DD-PBE0": 0.005, "r²SCAN": 0.007, "PBEsol": 0.007, "PBEsol on the mesh": 0.007}, "spin_in_its_sphere_in_HSE06": {"s": 0.002, "p": 0.003, "d": 0.001}, "isotropic_a_MHz": {"HSE06": 10.0, "DD-PBE0": 9.76, "r²SCAN": 13.2, "PBEsol": 12.4, "PBEsol on the mesh": 10.4}, "axial_b_MHz": {"HSE06": 0.7, "DD-PBE0": 0.69, "r²SCAN": 0.73, "PBEsol": 0.84, "PBEsol on the mesh": 0.86}, "principal_values_in_HSE06_MHz": [11.4, 9.6, 9.06], "axis_of_b_in_HSE06": "-0.58 0.80 -0.16", "quadrupole_coupling_eQVzz/h_MHz": {"HSE06": 17.6, "DD-PBE0": 17.6, "r²SCAN": 17.1, "PBEsol": 16.9, "PBEsol on the mesh": 16.8}, "η_in_HSE06": 0.45}, {"nucleus": "⁶⁹Ga", "count": 1, "place_Å": "-3.09 -2.33 0.01", "from_the_nearest_atom_with_the_most_spin_Å": 3.3, "neighbours": "4 O at 1.82 to 1.87 Å", "spin_on_each_atom": {"HSE06": 0.004, "DD-PBE0": 0.004, "r²SCAN": 0.005, "PBEsol": 0.006, "PBEsol on the mesh": 0.006}, "spin_in_its_sphere_in_HSE06": {"s": 0.002, "p": 0.002, "d": 0.001}, "isotropic_a_MHz": {"HSE06": 7.59, "DD-PBE0": 7.4, "r²SCAN": 9.95, "PBEsol": 9.69, "PBEsol on the mesh": 7.85}, "axial_b_MHz": {"HSE06": 0.61, "DD-PBE0": 0.61, "r²SCAN": 0.63, "PBEsol": 0.72, "PBEsol on the mesh": 0.74}, "principal_values_in_HSE06_MHz": [8.82, 7.25, 6.71], "axis_of_b_in_HSE06": "0.66 0.73 0.18", "quadrupole_coupling_eQVzz/h_MHz": {"HSE06": 17.9, "DD-PBE0": 18.0, "r²SCAN": 17.6, "PBEsol": 17.5, "PBEsol on the mesh": 17.5}, "η_in_HSE06": 0.17}], "agreement_between_methods": {"about": "Each is against HSE06. The overlap is 1 − Σ|s − s′|/Σ(|s| + |s′|) over all atoms, and is 1 where their spins are the same. The counts and the mean are over the shells above that have a principal value of 5 MHz or more in HSE06, and the mean is of the changes' sizes, in the principal value whose axis lies nearest to that of HSE06's largest. DD-PBE0 has nearly HSE06's share of exact exchange in this host, so their agreement is little test.", "DD-PBE0": {"overlap_of_the_atoms'_spins": 1.0, "shells_with_the_same_sign_of_a": "8 of 8", "same_strongest_shell": true, "mean_change_in_the_largest_principal_value_percent": 1}, "r²SCAN": {"overlap_of_the_atoms'_spins": 0.99, "shells_with_the_same_sign_of_a": "8 of 8", "same_strongest_shell": true, "mean_change_in_the_largest_principal_value_percent": 18}, "PBEsol": {"overlap_of_the_atoms'_spins": 0.96, "shells_with_the_same_sign_of_a": "8 of 8", "same_strongest_shell": true, "mean_change_in_the_largest_principal_value_percent": 14}}, "host_crystal": {"space_group": "C2/m", "primitive_cell_Å": ["0.0000 3.0398 0.0000", "-1.3888 0.0000 5.6410", "6.1283 -1.5199 0.0022"], "supercell_matrix": [[-2, -2, -1], [-4, 1, 0], [1, -1, -2]], "nearest_image_Å": 12.6}, "run_times": ["a rough start in PBEsol or PBEsol+U, an HSE06 relaxation, and the couplings in HSE06 and then in the three other methods, and in PBEsol on a mesh, in VASP (170 atoms): 30,766 s on 32 vCPUs (AMD EPYC)."]}